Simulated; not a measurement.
{"film": "amorphous In–Zn oxide (In:Zn = 1:2)", "defect": "an oxygen vacancy", "method": "Plane-wave PAW DFT in VASP 6.6.1, with the potentials In_d, Ga_d_GW, Zn, O and H, at 450 eV, in a periodic amorphous cell of about 72 metal atoms, made self-consistent at the one k-point (¼, ¼, ¼). Each run begins with a rough one in PBEsol, which in a charged cell gives a BRMIX warning, as it starts from neutral atoms. Every run is a single point at a structure that r²SCAN relaxed in our DFT code, in a cell that a learned potential had quenched. A defect's structure is a minimum from a search about one site. It needn't be the lowest there, nor its charge the stable one. The cell has one defect for about 100 O, and a uniform background cancels any charge. Its O are matched to the perfect film's by the least movement, which also names any vacant site, and a distance from the defect is from the nearest of that site and its H. r²SCAN and LAK are meta-GGAs, and HSE06 is a screened hybrid. A shift is a core electron's binding energy, as XPS sees it, less its element's mean in the perfect cell. An initial-state shift has no hole, and is that of the depth of r²SCAN's 1s level, for the metals too. A shift with the hole comes from the cost in total energy of taking an electron from one atom's O 1s, In 3d, Ga 2p or Zn 2p shell and out of the cell, while the valence electrons relax, without spin, and the atoms and the other core electrons are held. That cost less the 1s level's depth is set against its mean over eight O, or two atoms of that metal, drawn at random from the perfect cell, and the difference is added to the initial-state shift. A defect's cell is aligned with the perfect one on the levels of the half of the atoms that lie furthest from the defect. The atoms described are any hydroxyl's O, the nearest metal to any H on metal and, where electrons are trapped, the nearby metal or pair of metals whose spheres gain most s electrons in r²SCAN. Beside an H, those must also match the metals that hold the electrons in our DFT code. If that leaves no O or no metal, the most changed one is added, which is that within 4 Å whose 1s level the defect moves most, up or down. In, Ga and Zn count as bonded to O within 2.65, 2.35 and 2.5 Å, and to H within 2.45, 2.2 and 2.25, and H to O within 1.3.", "film's_making": "The film is modelled by 7 cubic, periodic and stoichiometric cells of 156 atoms, with no surface and no hydrogen of their own. A learned potential cooled each from a melt, at 10 K/ps from 1,900 to 700 K, at no pressure. 1 more of this film's cells was dropped for beginning to crystallise. r²SCAN relaxed the cells to zero pressure, though a cube keeps a shear stress of about 1 GPa, and aged them: it put a vacancy (neutral, and +2) or a proton at each O, or a hydride beside each metal atom, relaxed, undid that and relaxed again, and kept any form that was over 0.04 eV lower with no O–O or metal–metal bond. A wider search can still find lower ones. A sputtered or ALD film isn't made so, and its structure may differ.", "known_errors": "An initial-state shift can have the wrong sign beside a defect: in our first 450 or so defects, r²SCAN's hole added 0.4 to 1.0 eV at a hydroxyl, and took 0.3 to 1.0 eV from a metal with trapped electrons, 0.2 ± 0.1 from a hydride's metal and 0.1 ± 0.2 from an O beside a vacancy. Beside a charged defect that was alone, with no free carriers, the shifts would be roughly 0.2 eV higher for each positive charge and lower for each negative one, which can be 100% of them, and that isn't added. The few drawn atoms leave the zero of the shifts with a hole unsure by about 0.04 eV, or 8% of a shift of 0.5 eV. In five defects' cells, a cutoff of 600 eV or four k-points moved r²SCAN's shifts by at most 0.01 eV, or 2% of their mean size. Between gases, such shifts were within about 5% of those of PySCF with all electrons, though each metal had only two or three gases. No larger cell was tried, and no second code has repeated a film.", "lab_check": "Against hydroxyls' measured O 1s shifts in eight crystalline hydroxides and oxyhydroxides, r²SCAN's were 14% (0.16 eV) off on average, mostly too small, which passes our bar of 25%. LAK's and HSE06's were 12% off. In amorphous InGaZnO₄, ZnGa₂O₄ and ZnAl₂O₄, seven separations of O 1s from a metal's line, less the same in that metal's own oxide, were 92% (0.23 eV) off in r²SCAN, which misses that bar, though the sources themselves scatter by 0.1 to 0.3 eV. The shifts of metal–metal bonds in GaSe and InSe had the right sign and were 33% too small, but are too few for a test. No shift at a vacancy or a hydride was checked.", "series": "XPS shifts: oxygen vacancies in amorphous In–Zn oxide (In:Zn = 1:2)", "cell": {"name": "cell 2, site 96", "atoms_with_no_defect": "In24 Zn48 O84", "side_Å": 12.53, "film's_density_g/cm³": 6.17}, "charge": "+2", "metals_about_the_vacant_site_in_the_perfect_film": "In4", "atoms_within_4_Å_of_the_defect_or_described_below,_by_their_numbers_in_this_cell,_xyz_in_Å": "the vacant site: 0.00 0.00 0.00; O 83: -1.13 1.61 -0.64; O 131: 1.74 -0.05 -1.50; O 140: 0.14 -0.20 2.34; In 15: -1.76 0.90 1.30; In 18: -0.12 -1.96 1.36; In 8: 0.81 2.29 -0.51; O 92: -2.06 -1.20 0.70; In 6: 0.70 -1.81 -1.82; O 122: 2.19 1.55 0.83; O 104: 1.34 -2.51 0.10; Zn 53: 3.02 -0.07 -0.13; In 17: -1.11 1.38 -2.80; O 114: -0.38 -0.61 -3.25; O 74: -0.67 2.55 2.17; In 3: 1.32 1.74 2.71; O 75: -1.05 -2.91 -1.65; O 123: 0.92 2.32 -2.58; O 129: -3.02 0.16 -2.15; Zn 61: -3.69 -0.75 -0.45; In 5: -2.33 -1.73 -2.71", "about_this_form": ["This form is a minimum in r²SCAN, but not in HSE06. Relaxing it in HSE06 in our DFT code led to another structure, with a move of 0.6 Å and a formation energy about 0.1 eV lower. All values here, HSE06's included, are at r²SCAN's structure."], "atoms": [{"line": "O 1s of atom 92", "is": "the most changed O within 4 Å", "neighbours_(and_how_many_O_each_metal_has)": "Zn at 2.04 Å (4 O), Zn at 2.08 Å (4 O), In at 2.19 Å (4 O), In at 2.20 Å (6 O)", "from_the_defect_Å": 2.49, "in_the_perfect_film": "Zn at 2.01 Å (4 O), Zn at 2.03 Å (4 O), In at 2.21 Å (6 O), In at 2.23 Å (5 O)", "moved_from_there_Å": 0.24, "initial-state_shift_in_r²SCAN_eV": 0.4, "of_which_the_change_from_the_perfect_film_eV": 0.36, "shift_with_the_hole_eV": {"r²SCAN": 0.24, "LAK": 0.26, "HSE06": 0.26}}, {"line": "In 3d of atom 18", "is": "the most changed metal within 4 Å", "neighbours": "O at 2.00, 2.03, 2.08 and 2.19 Å; nearest metal Zn at 2.82 Å", "from_the_defect_Å": 2.39, "in_the_perfect_film": "O at 2.06, 2.08, 2.17, 2.20 and 2.23 Å; nearest metal Zn at 2.90 Å", "moved_from_there_Å": 0.26, "initial-state_shift_in_r²SCAN_eV": 0.55, "of_which_the_change_from_the_perfect_film_eV": 0.32, "shift_with_the_hole_eV": {"r²SCAN": 0.55, "LAK": 0.52, "HSE06": 0.61}}], "other_atoms_within_4_Å": {"columns": "the atom (and its neighbours), its distance from the defect in Å, its initial-state shift in r²SCAN, and the change in that from the perfect film, in eV", "rows": ["O 83 (In3, was In3Zn) 2.07 -0.02 0.18", "O 131 (In2Zn, was In2Zn2) 2.30 -0.05 -0.17", "O 140 (In3Zn, was In2Zn2) 2.35 0.36 0.03", "In 15 (6 O) 2.37 0.09 -0.17", "In 8 (4 O, was 6 O) 2.49 0.17 0.14", "In 6 (5 O, was 6 O) 2.66 -0.32 -0.02", "O 122 (In2Zn2) 2.80 0.48 0.06", "O 104 (In2Zn, was In2Zn2) 2.85 0.01 0.16", "Zn 53 (4 O) 3.03 -0.21 -0.01", "In 17 (6 O) 3.31 -0.05 -0.08", "O 114 (In3Zn) 3.33 -0.04 0.02", "O 74 (In2Zn2, was In3Zn2) 3.41 0.00 -0.25", "In 3 (6 O) 3.48 -0.11 -0.10", "O 75 (In2Zn) 3.51 -0.34 0.12", "O 123 (In3Zn) 3.60 0.12 -0.16", "O 129 (In3Zn) 3.71 0.01 -0.01", "Zn 61 (4 O) 3.79 0.22 0.03", "In 5 (5 O) 3.97 -0.21 0.01"]}, "initial-state_shifts_in_r²SCAN_of_the_cell's_83_O": {"mean_change_from_the_perfect_film_of_the_11_within_4_Å_eV": 0.03, "greatest_eV": {"here": 0.76, "at_the_same_sites_in_the_perfect_film": 0.76}, "number_over_+0.8_eV": {"here": 0, "at_the_same_sites_in_the_perfect_film": 0}}, "rough_addition_to_the_shifts_beside_the_defect_if_it_were_alone,_with_no_background_or_free_carriers,_as_a_point_charge_in_the_film's_calculated_static_permittivity_eV": 0.38, "mean_seconds_for_one_hole_on_16_vCPUs,_with_the_last_two_starting_from_r²SCAN's_orbitals": {"the start in PBEsol": 242, "r²SCAN": 482, "LAK": 592, "HSE06": 2170}, "run_times": ["r²SCAN ground state, with core levels and field gradients, in VASP, 2 runs (155 to 156 atoms): 508 to 802 s each on 16 vCPUs (AMD EPYC, Intel Xeon).", "single points with a core hole in r²SCAN, then LAK, then HSE06, in VASP, 2 runs (155 atoms): 2,802 to 4,175 s each on 16 vCPUs (AMD EPYC, Intel Xeon).", "LAK ground state, with core levels and field gradients, in VASP (155 atoms): 824 s on 16 vCPUs (AMD EPYC).", "HSE06 ground state, with core levels and field gradients, in VASP (155 atoms): 1,369 s on 16 vCPUs (AMD EPYC)."]}